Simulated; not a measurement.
{"molecule": "Hf(NEtMe)", "what": "How (ethylmethylamido)hafnium ionises, takes up an electron and breaks into ions, in the gas", "formula": "C3H8HfN", "ligands": {"NEtMe": "ethylmethylamido"}, "about": "Each species is calculated as one molecule in vacuum, in its lowest form found. Molecules are chosen to fill series, and some have never been made.", "series": ["The ions of M(NEtMe), in the gas", "The ions of HfX, in the gas", "The ions of HfClₙ(NEtMe), in the gas", "The ions of Hf(NMe2)ₙ(NEtMe), in the gas", "The ions of Hf(NEtMe)ₙ, in the gas", "Ions by the loss of NEtMe from M(NEtMe), in the gas", "Ions by the loss of X from HfX, in the gas", "Ions by the loss of NEtMe from HfClₙ(NEtMe), in the gas", "Ions by the loss of NEtMe from Hf(NMe2)ₙ(NEtMe), in the gas", "Ions by the loss of NEtMe from Hf(NEtMe)ₙ, in the gas"], "method": {"program": "PySCF 2.15.1, with density fitting. Our own code converges most of its orbitals, by direct minimisation, moves the atoms, and does some of its sums in a faster order.", "structures": "Relaxed in ωB97X-D3(BJ) and def2-TZVP (def2-SVP on C and H past 12 atoms), with core potentials beyond Kr, and with diffuse s and p functions for an anion. Differences of its forces gave the harmonic vibrations. Hirshfeld's charges and spins rest on spherical, spin-restricted Hartree–Fock atoms in their ground configurations, with fractional fillings.", "search": "A neutral's shapes, conformers and spins were searched with the learned potential OrbMol-v2, and then with DFT. Each ion was relaxed in its likely spins, first in def2-SVP, from the neutral's structure, from forms that the potential proposed and, with up to 8 atoms, from stretched and bent ones. It's the lowest form that any start reached, even if its bonds changed. Other isomers weren't searched for, and may lie lower.", "energies": "Differences of single points on those structures, with all electrons and scalar relativity (X2C), in x2c-TZVPPall with diffuse s, p and d functions (on H, x2c-TZVPall with a diffuse s). Each electronic state is the lowest found in ωB97X-D3(BJ), and the other methods start from it. Open shells are unrestricted, and so is a singlet where that was found to lower it. The main method is ωB97M-V, whose VV10 term is added after convergence, and B2GP-PLYP is a double hybrid. Each species has the spin that is lowest in ωB97M-V, unless all three other functionals put another lower. PBE0, and r²SCAN more so, tend to spread a hole or an extra electron too widely, which makes such ions too stable. An anion counts only if it holds its electron, in ωB97M-V and at its own structure, since the energy of one that doesn't depends on the basis.", "CCSD(T)": "On BHandHLYP's determinant of the same state, in x2c-QZVPPall with diffuse s to f functions (on H, x2c-TZVPPall with diffuse s and p). The empty orbitals are cut to the natural ones with fillings over about 10⁻⁴, and MP2 adds the rest. The valence is correlated, with the outer core of groups 1 to 12 and the filled d shell of groups 13 and 14. It isn't extrapolated to a complete basis.", "shared_terms": "Every method's value includes the same spin–orbit shift, from two-component X2C with Boettger's screening, in a split-valence basis, with 30% exact and 70% non-collinear Slater exchange, whose spin part is scaled where a transition metal's spin would otherwise change. In tests that scaling itself lowered a state by up to 0.14 eV (2% of an ionisation energy), and which states had it isn't recorded. The shift can also miss much of a degenerate level's lowering, which matters most in small radicals of heavy metals. Adiabatic values and thresholds are for 0 K, with the same unscaled zero-point energies. Vertical ones have none. An affinity is positive where the anion lies below the neutral.", "neutrals_whose_search_was_refined_in_PBE0-D3(BJ)_in_dft": ["NEtMe"]}, "checks_against_measurements": ["On 24 measured vertical ionisation energies of transition metals' compounds (d⁰ and d¹⁰ halides and oxides, metallocenes and two carbonyls), ωB97M-V is off by a mean of 0.22 eV (2.3%), which passes the limit of 5% that was set beforehand, as do its trends. It had no case like this one, so this counts as unchecked.", "On 23 measured adiabatic ionisation energies of transition metals' compounds (small oxides, carbonyls, Cp compounds and three monofluorides), ωB97M-V is off by a mean of 0.22 eV (2.9%), which passes the limit of 5% that was set beforehand, as do its trends. It had no case like this one, so this counts as unchecked.", "On 16 measured thresholds of dissociative ionisation (of halomethanes, three hydrides and three carbonyls), ωB97M-V is off by a mean of 0.25 eV (2.1%), which passes the limit of 3% that was set beforehand, as do its trends. It had no case like this one, so this counts as unchecked.", "Vertical affinities and the other thresholds have no check of their own."], "check_of_the_search": "120 of these molecules, of up to 25 atoms, were drawn at random and calculated again from other starts, with twice the search. Of 63 main-group ones, 59 kept their ionisation energies and adiabatic affinity within 0.05 eV (about 0.5% of an ionisation energy), and in 1 a value changed by over 0.2 eV or only one search found the ion. Of 57 with a transition metal, 54 kept their ionisation energies and adiabatic affinity within 0.05 eV (about 0.5% of an ionisation energy), and in none a value changed by over 0.2 eV or only one search found the ion.", "check_in_a_second_code": "Psi4 1.11 repeated ωB97M-V's single points for 56 small molecules drawn at random, from its own first guess and with no search for the electronic state. Of 99 adiabatic ionisation energies and affinities, 88 agree within 0.02 eV (about 0.2% of an ionisation energy, or 1% of an affinity), and 9 differ by over 0.1 eV. In 8 of those Psi4's total energies are the higher, as they would be if it stopped in a higher state. The median difference is 0.3 meV. ", "doubts": ["One determinant may give only part of the spin–orbit lowering of the free Hf, so thresholds that produce it may be too high.", "One determinant may give only part of the spin–orbit lowering of the free Hf⁺, so thresholds that produce it may be too high.", "Some of these results are doubtful; see the notes after them."], "ionisation": {"vertical_ionisation_energy": {"eV": {"ωB97M-V": 5.97, "PBE0-D3(BJ)": 5.94, "r²SCAN-D4": 5.91, "B2GP-PLYP-D3(BJ)": 5.92, "CCSD(T)": 5.96}, "agreement": "They agree on its sign, and span 0.06 eV (1% of ωB97M-V's).", "of_which_eV": {"spin–orbit": 0.11}}, "adiabatic_ionisation_energy": {"eV": {"ωB97M-V": 5.82, "PBE0-D3(BJ)": 5.81, "r²SCAN-D4": 5.79, "B2GP-PLYP-D3(BJ)": 5.74, "CCSD(T)": 5.89}, "agreement": "They agree on its sign, and span 0.15 eV (3% of ωB97M-V's).", "of_which_eV": {"zero-point": 0.02, "spin–orbit": 0.1}}, "the_ion's_relaxation_from_the_neutral's_structure_in_ωB97M-V_eV": -0.15, "the_orbital_that_is_emptied_in_ωB97M-V": {"percent_on": {"Hf 5d": 89, "beyond the free atoms' filled and partly filled shells": 9}, "rms_radius_Å": 1.4, "note": "One of the two states is a broken-symmetry singlet, which can make this orbital too local.", "without_that_electron_it_is_a": "singlet"}}, "attachment": {"notes": ["At the neutral's structure, Hf(NEtMe)⁻ isn't bound in these calculations, so no vertical affinity is given.", "The lowest form found of Hf(NEtMe)⁻ doesn't hold its electron in ωB97M-V."]}, "breaking": {"a_threshold_is": "The least energy that an electron has to bring, for two parts at rest in their lowest forms. An ion can appear later than that, since no barrier or rate of breaking is calculated, and attachment happens only at the molecule's resonances, which aren't calculated either. A negative threshold means that the step gives out energy. To break a bond into neutrals or an ion pair, an electron usually has to excite the molecule first, which can take several eV more than the energy given. Only the breaks that are listed were calculated, and another, such as one within a ligand or the loss of H2 or HX, may need less.", "breaks": [{"parts": [{"species": "Hf", "name": "hafnium atom", "spins": {"Hf": "triplet", "Hf⁺": "doublet"}, "in_ωB97M-V_eV": {"adiabatic ionisation energy": 6.46}, "notes": ["No form of Hf⁻ was found that holds its electron and lies less than 1 eV above Hf, in ωB97X-D3(BJ) and without zero-point energy."]}, {"species": "NEtMe", "name": "ethylmethylaminyl radical", "spins": {"NEtMe": "doublet", "NEtMe⁺": "singlet", "NEtMe⁻": "singlet"}, "in_ωB97M-V_eV": {"adiabatic ionisation energy, to NEtMe⁺ (rearranged)": 5.19, "adiabatic electron affinity": 0.57}, "notes": ["NEtMe⁺ has 1 stretched or broken C–H bond (1.97 Å) and 1 new N–H contact at a bonding distance (1.02 Å).", "In the search's def2-SVP, the lowest form with the neutral's bonds is a triplet 3.6 eV higher, which may not be a minimum."]}], "thresholds": [{"bond dissociation energy at 0 K": "Hf(NEtMe) → Hf + NEtMe", "eV": {"ωB97M-V": 3.83, "PBE0-D3(BJ)": 3.84, "r²SCAN-D4": 3.81, "B2GP-PLYP-D3(BJ)": 4.0, "CCSD(T)": 3.99}, "agreement": "They agree on its sign, and span 0.19 eV (5% of ωB97M-V's).", "of_which_eV": {"zero-point": -0.1, "spin–orbit": 0.01}}, {"dissociative ionisation": "e⁻ + Hf(NEtMe) → Hf⁺ + NEtMe + 2 e⁻", "eV": {"ωB97M-V": 10.28, "PBE0-D3(BJ)": 10.42, "r²SCAN-D4": 10.36, "B2GP-PLYP-D3(BJ)": 10.5, "CCSD(T)": 10.42}, "agreement": "They agree on its sign, and span 0.22 eV (2% of ωB97M-V's).", "of_which_eV": {"zero-point": -0.1, "spin–orbit": -0.17}, "dissociation_energy_of_Hf(NEtMe)⁺_into_these_in_ωB97M-V_eV": 4.46}, {"dissociative ionisation": "e⁻ + Hf(NEtMe) → Hf + NEtMe⁺ (rearranged) + 2 e⁻", "eV": {"ωB97M-V": 9.02, "PBE0-D3(BJ)": 9.12, "r²SCAN-D4": 9.18, "B2GP-PLYP-D3(BJ)": 9.17, "CCSD(T)": 9.21}, "agreement": "They agree on its sign, and span 0.19 eV (2% of ωB97M-V's).", "of_which_eV": {"zero-point": 0.04, "spin–orbit": 0.01}, "dissociation_energy_of_Hf(NEtMe)⁺_into_these_in_ωB97M-V_eV": 3.2}, {"dissociative attachment": "e⁻ + Hf(NEtMe) → Hf + NEtMe⁻", "eV": {"ωB97M-V": 3.26, "PBE0-D3(BJ)": 3.35, "r²SCAN-D4": 3.31, "B2GP-PLYP-D3(BJ)": 3.43, "CCSD(T)": 3.36}, "agreement": "They agree on its sign, and span 0.17 eV (5% of ωB97M-V's).", "of_which_eV": {"zero-point": -0.18, "spin–orbit": 0.01}}, {"ion pair": "e⁻ + Hf(NEtMe) → Hf⁺ + NEtMe⁻ + e⁻", "eV": {"ωB97M-V": 9.72, "PBE0-D3(BJ)": 9.93, "r²SCAN-D4": 9.85, "B2GP-PLYP-D3(BJ)": 9.93, "CCSD(T)": 9.8}, "agreement": "They agree on its sign, and span 0.21 eV (2% of ωB97M-V's).", "of_which_eV": {"zero-point": -0.18, "spin–orbit": -0.17}}]}], "notes": ["In ωB97M-V the lowest dissociative ionisation here is e⁻ + Hf(NEtMe) → Hf + NEtMe⁺ (rearranged) + 2 e⁻, at 9.02 eV. It's the lowest in the other methods too.", "Of the thresholds given, the lowest whose ion keeps its own bonds is e⁻ + Hf(NEtMe) → Hf⁺ + NEtMe + 2 e⁻, at 10.28 eV."]}, "structures": [{"species": "Hf(NEtMe)", "spin": "doublet", "⟨S²⟩_in_ωB97M-V": 0.76, "spins_relaxed": ["doublet", "quartet"], "starts_relaxed": {"by the learned potential": 50, "by DFT": 4}, "in_ωB97X-D3(BJ)": {"parts": [{"part": "Hf", "count": 1, "Hirshfeld_charge_e": 0.12, "Hirshfeld_spin": 0.98}, {"part": "NEtMe", "count": 1, "distances_Å": {"Hf–N": 1.987}, "Hirshfeld_charge_e": -0.12, "Hirshfeld_spin": 0.02}], "zero_point_energy_eV": 2.996, "atoms_Å": "Hf 0.000 0.000 0.000; C 2.648 2.419 1.834; C 2.104 0.991 1.856; N 0.668 0.895 1.643; C -0.179 1.430 2.689; H 3.743 2.418 1.957; H 2.223 3.027 2.647; H 2.404 2.908 0.878; H 2.601 0.405 1.058; H 2.376 0.494 2.808; H -1.238 1.232 2.447; H -0.069 2.523 2.806; H 0.034 0.956 3.666"}}, {"species": "Hf(NEtMe)⁺", "spin": "singlet", "⟨S²⟩_in_ωB97M-V": 0.11, "spins_relaxed": ["singlet", "triplet"], "electronic_energies_of_other_low_spins_over_this_one_eV": {"triplet": {"ωB97M-V": 0.6, "PBE0-D3(BJ)": 0.3, "r²SCAN-D4": 0.19, "B2GP-PLYP-D3(BJ)": 0.5}}, "starts_relaxed": {"by the learned potential": 28, "by DFT": 6}, "in_ωB97X-D3(BJ)": {"parts": [{"part": "Hf", "count": 1, "Hirshfeld_charge_e": 0.82, "Hirshfeld_spin": 0.0}, {"part": "NEtMe", "count": 1, "distances_Å": {"Hf–N": 1.907}, "Hirshfeld_charge_e": 0.18, "Hirshfeld_spin": 0.0}], "zero_point_energy_eV": 3.011, "atoms_Å": "Hf 0.000 0.000 0.000; C -0.847 -3.099 0.630; C 0.287 -2.643 1.535; N 0.679 -1.254 1.266; C 1.770 -0.734 2.103; H -0.559 -3.064 -0.435; H -1.757 -2.492 0.778; H -1.115 -4.141 0.856; H -0.008 -2.714 2.596; H 1.177 -3.281 1.397; H 2.683 -1.331 1.954; H 1.479 -0.754 3.165; H 2.008 0.313 1.840"}}], "notes_on_the_results": {"doubts": ["In the reference determinant of CCSD(T), Hf(NEtMe)⁺ is a mixture of spins (⟨S²⟩ is 0.47, against 0.00 for a pure singlet), which makes CCSD(T) less sure.", "In ωB97M-V, Hf⁺ is a mixture of spins (⟨S²⟩ is 0.91, against 0.75 for a pure doublet), and no energy is corrected for that.", "In the reference determinant of CCSD(T), Hf(NEtMe)⁺ at the neutral's structure is a mixture of spins (⟨S²⟩ is 0.48, against 0.00 for a pure singlet), which makes CCSD(T) and B2GP-PLYP-D3(BJ) less sure."]}, "run_times": ["search over shapes, conformers and spins, with the learned potential OrbMol-v2 (13 atoms): 35 s on 4 vCPUs (AMD EPYC).", "ωB97X-D3(BJ) relaxations of a neutral species, with its vibrations, and its single points in four functionals and with spin–orbit coupling, and its ions at that structure, its Hartree–Fock orbitals and its dipole in small fields, in PySCF (13 atoms): 1,077 s on 8 vCPUs (Intel Xeon).", "CCSD(T) in a quadruple-zeta basis, in PySCF, 3 runs (13 atoms): 887 to 1,627 s each on 16 vCPUs (AMD EPYC, Intel Xeon).", "search over the ions' shapes, conformers and spins, with the learned potential OrbMol-v2, 2 runs (12 to 13 atoms): 49 to 121 s each on 4 vCPUs (AMD EPYC).", "ωB97X-D3(BJ) relaxations of a cation, with its vibrations, and its single points in four functionals and with spin–orbit coupling, in PySCF (13 atoms): 890 s on 8 vCPUs (AMD EPYC).", "ωB97X-D3(BJ) relaxations of an anion, in PySCF (13 atoms): 1,202 s on 8 vCPUs (AMD EPYC).", "ωB97X-D3(BJ) relaxations of a neutral species, with its vibrations, and its single points in four functionals and with spin–orbit coupling, and its ions at that structure, its Hartree–Fock orbitals and its dipole in small fields, in PySCF, 2 runs (1 to 12 atoms): 173 to 809 s each on 4 vCPUs (AMD EPYC).", "CCSD(T) in a quadruple-zeta basis, in PySCF, 2 runs (1 atoms): 49 to 58 s each on 4 vCPUs (AMD EPYC).", "ωB97X-D3(BJ) relaxations of a cation, with its vibrations, and its single points in four functionals and with spin–orbit coupling, in PySCF, 2 runs (1 to 12 atoms): 96 to 528 s each on 4 vCPUs (AMD EPYC).", "ωB97X-D3(BJ) relaxations of an anion, in PySCF (1 atoms): 20 s on 4 vCPUs (AMD EPYC).", "CCSD(T) in a quadruple-zeta basis, in PySCF, 3 runs (12 atoms): 51 to 526 s each on 8 vCPUs (AMD EPYC).", "ωB97X-D3(BJ) relaxations of an anion, with its vibrations, and its single points in four functionals and with spin–orbit coupling, in PySCF (12 atoms): 595 s on 4 vCPUs (AMD EPYC).", "a repeat of two charges' ωB97M-V single points, for the orbital between them, in PySCF (13 atoms): 137 s on 8 vCPUs (AMD EPYC)."]}